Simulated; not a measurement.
{"material": "KTaO₃/SrTiO₃ on Ca₀.₅Pb₀.₅TiO₃(001)", "family": "junctions of perovskite oxides", "design": {"substrate": "Ca0.5Pb0.5TiO3", "face": "001", "first": "KTaO3", "second": "SrTiO3"}, "junction": "KTaO₃/SrTiO₃ on Ca₀.₅Pb₀.₅TiO₃(001)", "structure": "perovskite", "substrate": "Ca₀.₅Pb₀.₅TiO₃", "face": "(001)", "method": {"program": "dft", "version": "0.2.0 for most permittivities and relaxations of superlattices", "settings": "PAW at 520 eV. Each layer is relaxed in r²SCAN as a strained bulk crystal. Its band edges are those of a dielectric-dependent hybrid, which is PBE0 with its share of exact exchange set once to the inverse of the layer's electronic permittivity in r²SCAN. r²SCAN adds the shifts from a finer k-mesh and from spin–orbit coupling. The potentials at the atoms of an r²SCAN superlattice line up the two layers, whose middles are held while the interfaces relax, and the barriers are the mean of its two interfaces'."}, "check_against_measurements": {"summary": "The barrier for holes was compared with five measured junctions (Schafranek et al., 2011; Treske et al., 2015; Baniecki et al., 2017; Kim et al., 2019; Hoffmann et al., 2026), which are too few for a verdict. Two of the five are photoemission values that their authors think 0.3 and 0.4 eV too small, and two more junctions were left out since laboratories disagree. Its mean error was 0.58 eV in a value, more than the measured values' mean size of 0.34 eV, and 0.43 eV in a change between two junctions, which beats predicting no change (0.73 eV) only through one of the five. Two barriers calculated as 1.1 eV were measured as 0.16 and 0.30 eV, and one calculated as −0.54 eV as 0.15 eV. HSE06, which hadn't been chosen beforehand, did better on the same five, with 0.37 eV in a value and 0.16 eV in a change. The barrier for electrons did worse than predicting no change, with a mean error of 1.2 eV on six junctions, whose values were derived from valence offsets and gaps, or from tunnelling fits that their authors call underestimates (Kim et al., 2017 and 2019; Cho et al., 2021). Alloys and the gaps are unchecked.", "properties": {"barrier for holes": {"bar": "missed, with too few cases, an error in a change of 0.43 eV, against a bar of 0.35 and 0.73 for predicting no change, and an error in a value of 0.58 eV, against a bar of 0.17", "least_change_taken_as_resolved": "0.75 eV"}}, "failed": {"barrier for electrons": "an error in a change of 0.83 eV, against a bar of 0.13 and 0.27 for predicting no change"}}, "warnings": "An alloy is one small ordered cell, the interfaces are undoped, and the atoms don't vibrate. Whether a layer could be grown, or would relax its strain, separate or take another structure, is untested. Each bulk layer keeps a centre of inversion, so a ferroelectric is calculated unpolarised. The superlattice's free planes can polarise. In five junctions with a titanate, barring their moves in the plane changed the r²SCAN line-up by up to 0.05 eV. Relaxed in the DFT code's r²SCAN, eleven alloys' lattice constants lay from 0.1% below to 0.8% above the interpolated ones, so an alloy's strains can be out by that much. Two B cations in equal amounts are in rock-salt order, whose gap may be far from a random alloy's. The layers share an AO plane at one interface and a BO₂ plane at the other, and the barriers are the mean of the two. Those planes leave no charge even where the cations' valences differ, so any electron gas is left out.", "definitions": "The barrier for electrons is the second layer's conduction edge less the first's, and that for holes is the first's valence edge less the second's. Of the four methods, the last is the result, and the only one that the check against measurements speaks of. The substrate only sets the lattice in the plane. Strain is positive under tension, against a lattice that in an alloy is interpolated linearly between calculated ones.", "barriers_from_the_first_layer_into_the_second_eV": {"r²SCAN": {"electrons": 0.029, "holes": -0.363}, "HSE06": {"electrons": 0.158, "holes": -0.375}, "dielectric-dependent hybrid": {"electrons": 0.032, "holes": -0.534}, "that hybrid with spin–orbit coupling": {"electrons": 0.165, "holes": -0.539}}, "calculated_alignment": "staggered (type II)", "layers": [{"material": "KTaO₃", "is_an_ordered_model_of_an_alloy": false, "strains_along_the_cell_vectors_in_the_plane_percent": [-2.84, -2.84], "principal_strains_in_the_plane_percent": [-2.84, -2.84], "strain_along_the_growth_percent": 1.09, "mean_bonds_A": {"Ta–O": 1.965}, "mean_B_O_B_angles_degrees": {"in the plane": 179.9, "across the plane": 180.0}, "electronic_permittivity_r2scan": 4.85, "share_of_exact_exchange": 0.206, "orbitals_of_the_edges_r2scan": {"valence": {"O 2p": 0.999}, "conduction": {"Ta 5d": 1.0}}, "gap_eV": {"r²SCAN": 2.696, "HSE06": 3.658, "dielectric-dependent hybrid": 4.017, "that hybrid with spin–orbit coupling": 3.872}, "structure_before_relaxing_A": {"symbols": ["O", "O", "O", "O", "O", "O", "O", "O", "O", "O", "O", "O", "Ta", "Ta", "Ta", "Ta", "K", "K", "K", "K"], "cell": [[5.483, 0.0, 0.0], [0.0, 5.483, 0.0], [0.0, 0.0, 8.118915]], "positions": [[1.233675, 1.507825, -0.202983], [3.975175, 1.233675, 0.202983], [1.507825, 4.249325, -0.202983], [4.249325, 3.975175, 0.202983], [0.274136, 0.0, 2.029729], [2.467364, 2.7415, 2.029729], [1.233675, 1.507825, 4.262441], [3.975175, 1.233675, 3.856474], [1.507825, 4.249325, 4.262441], [4.249325, 3.975175, 3.856474], [-0.274136, 0.0, 6.089186], [3.015636, 2.7415, 6.089186], [0.0, 0.0, 0.0], [2.7415, 2.7415, 0.0], [0.0, 0.0, 4.059457], [2.7415, 2.7415, 4.059457], [2.7415, 0.0, 2.029729], [0.0, 2.7415, 2.029729], [2.7415, 0.0, 6.089186], [0.0, 2.7415, 6.089186]]}, "structure_after_relaxing_A": {"symbols": ["O", "O", "O", "O", "O", "O", "O", "O", "O", "O", "O", "O", "Ta", "Ta", "Ta", "Ta", "K", "K", "K", "K"], "cell": [[5.483, 0.0, 0.0], [0.0, 5.483, 0.0], [0.0, 0.0, 8.067193]], "positions": [[1.370054, 1.371446, 8.067317], [4.111554, 1.370054, -0.000124], [1.371446, 4.112946, 8.067317], [4.112946, 4.111554, -0.000124], [-0.000151, -1.8e-05, 2.016798], [2.741651, 2.741482, 2.016798], [1.370054, 1.371446, 4.033472], [4.111554, 1.370054, 4.03372], [1.371446, 4.112946, 4.033472], [4.112946, 4.111554, 4.03372], [5.483151, 1.8e-05, 6.050395], [2.741349, 2.741518, 6.050395], [0.0, 0.0, 0.0], [2.7415, 2.7415, 0.0], [0.0, 0.0, 4.033596], [2.7415, 2.7415, 4.033596], [2.741498, -6e-06, 2.016798], [2e-06, 2.741494, 2.016798], [2.741502, 6e-06, 6.050395], [-2e-06, 2.741506, 6.050395]]}}, {"material": "SrTiO₃", "is_an_ordered_model_of_an_alloy": false, "strains_along_the_cell_vectors_in_the_plane_percent": [-0.74, -0.74], "principal_strains_in_the_plane_percent": [-0.74, -0.74], "strain_along_the_growth_percent": 0.65, "mean_bonds_A": {"Ti–O": 1.952}, "mean_B_O_B_angles_degrees": {"in the plane": 170.2, "across the plane": 179.9}, "electronic_permittivity_r2scan": 5.64, "share_of_exact_exchange": 0.177, "orbitals_of_the_edges_r2scan": {"valence": {"O 2p": 0.991, "Ti 3d": 0.009}, "conduction": {"O 2p": 0.01, "Ti 3d": 0.99}}, "gap_eV": {"r²SCAN": 2.361, "HSE06": 3.441, "dielectric-dependent hybrid": 3.515, "that hybrid with spin–orbit coupling": 3.499}, "structure_before_relaxing_A": {"symbols": ["O", "O", "O", "O", "O", "O", "O", "O", "O", "O", "O", "O", "Ti", "Ti", "Ti", "Ti", "Sr", "Sr", "Sr", "Sr"], "cell": [[5.483, 0.0, 0.0], [0.0, 5.483, 0.0], [0.0, 0.0, 7.846997]], "positions": [[1.233675, 1.507825, -0.196178], [3.975175, 1.233675, 0.196178], [1.507825, 4.249325, -0.196178], [4.249325, 3.975175, 0.196178], [0.274146, 0.0, 1.961749], [2.467354, 2.7415, 1.961749], [1.507825, 1.233675, 4.119676], [4.249325, 1.507825, 3.727321], [1.233675, 3.975175, 4.119676], [3.975175, 4.249325, 3.727321], [-0.274146, 0.0, 5.885248], [3.015646, 2.7415, 5.885248], [0.0, 0.0, 0.0], [2.7415, 2.7415, 0.0], [0.0, 0.0, 3.923499], [2.7415, 2.7415, 3.923499], [2.7415, 0.0, 1.961749], [0.0, 2.7415, 1.961749], [2.7415, 0.0, 5.885248], [0.0, 2.7415, 5.885248]]}, "structure_after_relaxing_A": {"symbols": ["O", "O", "O", "O", "O", "O", "O", "O", "O", "O", "O", "O", "Ti", "Ti", "Ti", "Ti", "Sr", "Sr", "Sr", "Sr"], "cell": [[5.483, 0.0, 0.0], [0.0, 5.483, 0.0], [0.0, -0.00031, 7.86294]], "positions": [[1.252713, 1.488481, 7.862097], [3.994213, 1.25271, 0.000843], [1.488787, 4.229981, 7.862097], [4.230287, 3.99421, 0.000843], [0.001155, -7.7e-05, 1.965735], [2.740345, 2.741423, 1.965735], [1.488787, 1.252555, 3.932314], [4.230287, 1.488635, 3.930627], [1.252713, 3.994055, 3.932314], [3.994213, 4.230135, 3.930627], [5.481845, -0.000232, 5.897205], [2.742655, 2.741268, 5.897205], [0.0, 0.0, -0.0], [2.7415, 2.7415, 0.0], [0.0, -0.000155, 3.93147], [2.7415, 2.741345, 3.93147], [2.741384, -7.7e-05, 1.965735], [0.000116, 2.741423, 1.965735], [2.741616, -0.000232, 5.897205], [-0.000116, 2.741268, 5.897205]]}}], "superlattice": {"thicknesses_A": {"KTaO₃": 22.2, "SrTiO₃": 25.6}, "atoms_held": [1, 3, 6, 8, 11, 14, 17, 20, 23, 26, 29, 31, 34, 36, 39, 42, 45, 48, 51, 53, 56, 59, 63, 66, 70, 73, 76, 79, 82, 85, 89, 92, 95, 98, 102, 105, 108, 111, 115, 118], "structure_before_relaxing_A": {"symbols": ["O", "O", "O", "O", "O", "O", "O", "O", "O", "O", "O", "O", "O", "O", "O", "O", "O", "O", "O", "O", "O", "O", "O", "O", "O", "O", "O", "O", "O", "O", "O", "O", "O", "Ta", "Ta", "Ta", "Ta", "Ta", "Ta", "Ta", "Ta", "Ta", "Ta", "Ta", "K", "K", "K", "K", "K", "K", "K", "K", "K", "K", "K", "O", "O", "O", "O", "O", "O", "O", "O", "O", "O", "O", "O", "O", "O", "O", "O", "O", "O", "O", "O", "O", "O", "O", "O", "O", "O", "O", "O", "O", "O", "O", "O", "O", "O", "O", "O", "O", "O", "O", "Ti", "Ti", "Ti", "Ti", "Ti", "Ti", "Ti", "Ti", "Ti", "Ti", "Ti", "Ti", "Ti", "Sr", "Sr", "Sr", "Sr", "Sr", "Sr", "Sr", "Sr", "Sr", "Sr", "Sr", "Sr", "Sr"], "cell": [[5.483, 0.0, 0.0], [0.0, 5.483, 0.0], [0.0, -0.001007, 47.739336]], "positions": [[1.370054, 1.371446, 0.000124], [1.370054, 1.371446, 8.067317], [1.370054, 1.371446, 16.13451], [4.111554, 1.370054, 8.067069], [4.111554, 1.370054, 16.134262], [1.371446, 4.112946, 0.000124], [1.371446, 4.112946, 8.067317], [1.371446, 4.112946, 16.13451], [4.112946, 4.111554, 8.067069], [4.112946, 4.111554, 16.134262], [5.482849, -1.8e-05, 2.016798], [5.482849, -1.8e-05, 10.083991], [5.482849, -1.8e-05, 18.151184], [2.741651, 2.741482, 2.016798], [2.741651, 2.741482, 10.083991], [2.741651, 2.741482, 18.151184], [1.370054, 1.371446, 4.033472], [1.370054, 1.371446, 12.100665], [1.370054, 1.371446, 20.167858], [4.111554, 1.370054, 4.03372], [4.111554, 1.370054, 12.100913], [4.111554, 1.370054, 20.168106], [1.371446, 4.112946, 4.033472], [1.371446, 4.112946, 12.100665], [1.371446, 4.112946, 20.167858], [4.112946, 4.111554, 4.03372], [4.112946, 4.111554, 12.100913], [4.112946, 4.111554, 20.168106], [0.000151, 1.8e-05, 6.050395], [0.000151, 1.8e-05, 14.117588], [2.741349, 2.741518, 6.050395], [2.741349, 2.741518, 14.117588], [2.741349, 2.741518, 22.184781], [-0.0, -0.0, 0.0], [-0.0, -0.0, 8.067193], [-0.0, -0.0, 16.134386], [2.7415, 2.7415, 8.067193], [2.7415, 2.7415, 16.134386], [-0.0, -0.0, 4.033596], [-0.0, -0.0, 12.100789], [-0.0, -0.0, 20.167982], [2.7415, 2.7415, 4.033596], [2.7415, 2.7415, 12.100789], [2.7415, 2.7415, 20.167982], [2.741498, -6e-06, 2.016798], [2.741498, -6e-06, 10.083991], [2.741498, -6e-06, 18.151184], [2e-06, 2.741494, 2.016798], [2e-06, 2.741494, 10.083991], [2e-06, 2.741494, 18.151184], [2.741502, 6e-06, 6.050395], [2.741502, 6e-06, 14.117588], [5.482998, 2.741506, 6.050395], [5.482998, 2.741506, 14.117588], [5.482998, 2.741506, 22.184781], [1.252713, 1.488713, 24.149673], [1.252713, 1.488403, 32.012613], [1.252713, 1.488093, 39.875553], [3.994213, 1.252632, 24.151359], [3.994213, 1.252322, 32.014299], [3.994213, 1.252012, 39.877239], [3.994213, 1.25271, 0.000843], [1.488787, 4.230213, 24.149673], [1.488787, 4.229903, 32.012613], [1.488787, 4.229593, 39.875553], [4.230287, 3.994132, 24.151359], [4.230287, 3.993822, 32.014299], [4.230287, 3.993512, 39.877239], [4.230287, 3.99421, 0.000843], [0.001155, -0.000155, 26.116251], [0.001155, -0.000465, 33.979191], [0.001155, -0.000775, 41.842131], [2.740345, 2.741345, 26.116251], [2.740345, 2.741035, 33.979191], [2.740345, 2.740725, 41.842131], [1.488787, 1.252477, 28.08283], [1.488787, 1.252167, 35.94577], [1.488787, 1.251857, 43.80871], [4.230287, 1.488557, 28.081143], [4.230287, 1.488247, 35.944083], [4.230287, 1.487937, 43.807023], [1.252713, 3.993977, 28.08283], [1.252713, 3.993667, 35.94577], [1.252713, 3.993357, 43.80871], [3.994213, 4.230057, 28.081143], [3.994213, 4.229747, 35.944083], [3.994213, 4.229437, 43.807023], [5.481845, 0.0, 22.184781], [5.481845, -0.00031, 30.047721], [5.481845, -0.00062, 37.910661], [5.481845, -0.00093, 45.773601], [2.742655, 2.74119, 30.047721], [2.742655, 2.74088, 37.910661], [2.742655, 2.74057, 45.773601], [-0.0, -7.8e-05, 24.150516], [-0.0, -0.000388, 32.013456], [-0.0, -0.000698, 39.876396], [2.7415, 2.741422, 24.150516], [2.7415, 2.741112, 32.013456], [2.7415, 2.740802, 39.876396], [2.7415, 2.7415, -0.0], [-0.0, -0.000233, 28.081986], [-0.0, -0.000543, 35.944926], [-0.0, -0.000853, 43.807866], [2.7415, 2.741267, 28.081986], [2.7415, 2.740957, 35.944926], [2.7415, 2.740647, 43.807866], [2.741384, -0.000155, 26.116251], [2.741384, -0.000465, 33.979191], [2.741384, -0.000775, 41.842131], [0.000116, 2.741345, 26.116251], [0.000116, 2.741035, 33.979191], [0.000116, 2.740725, 41.842131], [2.741616, 0.0, 22.184781], [2.741616, -0.00031, 30.047721], [2.741616, -0.00062, 37.910661], [2.741616, -0.00093, 45.773601], [5.482884, 2.74119, 30.047721], [5.482884, 2.74088, 37.910661], [5.482884, 2.74057, 45.773601]]}, "structure_after_relaxing_A": {"symbols": ["O", "O", "O", "O", "O", "O", "O", "O", "O", "O", "O", "O", "O", "O", "O", "O", "O", "O", "O", "O", "O", "O", "O", "O", "O", "O", "O", "O", "O", "O", "O", "O", "O", "Ta", "Ta", "Ta", "Ta", "Ta", "Ta", "Ta", "Ta", "Ta", "Ta", "Ta", "K", "K", "K", "K", "K", "K", "K", "K", "K", "K", "K", "O", "O", "O", "O", "O", "O", "O", "O", "O", "O", "O", "O", "O", "O", "O", "O", "O", "O", "O", "O", "O", "O", "O", "O", "O", "O", "O", "O", "O", "O", "O", "O", "O", "O", "O", "O", "O", "O", "O", "Ti", "Ti", "Ti", "Ti", "Ti", "Ti", "Ti", "Ti", "Ti", "Ti", "Ti", "Ti", "Ti", "Sr", "Sr", "Sr", "Sr", "Sr", "Sr", "Sr", "Sr", "Sr", "Sr", "Sr", "Sr", "Sr"], "cell": [[5.483, 0.0, 0.0], [0.0, 5.483, 0.0], [0.0, -0.001007, 47.739336]], "positions": [[1.350555, 1.412277, -0.068456], [1.370054, 1.371446, 8.067317], [1.388965, 1.352453, 16.127973], [4.111554, 1.370054, 8.067069], [4.130908, 1.389622, 16.131259], [1.413148, 4.131791, -0.06736], [1.371446, 4.112946, 8.067317], [1.352007, 4.093757, 16.131293], [4.112946, 4.111554, 8.067069], [4.093706, 4.130672, 16.127677], [5.48315, -0.000516, 2.022214], [5.482849, -1.8e-05, 10.083991], [5.482338, -0.00021, 18.14818], [2.741644, 2.740842, 2.019414], [2.741651, 2.741482, 10.083991], [2.741026, 2.741555, 18.148189], [1.371303, 1.366805, 4.031475], [1.370054, 1.371446, 12.100665], [1.212754, 1.527813, 20.160094], [4.116436, 1.371124, 4.031676], [4.111554, 1.370054, 12.100913], [3.921403, 1.180533, 20.214767], [1.367135, 4.111906, 4.031549], [1.371446, 4.112946, 12.100665], [1.558894, 4.301115, 20.215408], [4.112012, 4.116131, 4.031743], [4.112946, 4.111554, 12.100913], [4.267875, 3.95562, 20.161199], [0.000217, 5.3e-05, 6.051469], [0.000151, 1.8e-05, 14.117588], [2.741598, 2.741647, 6.051321], [2.741349, 2.741518, 14.117588], [2.741006, 2.74039, 22.144393], [5e-06, -0.000162, 0.058167], [0.0, 0.0, 8.067193], [-0.000222, 2.2e-05, 16.134252], [2.7415, 2.7415, 8.067193], [2.741279, 2.74153, 16.134155], [0.000314, 5.6e-05, 4.065518], [0.0, 0.0, 12.100789], [-0.000239, 0.000381, 20.178068], [2.741697, 2.741528, 4.011464], [2.7415, 2.7415, 12.100789], [2.741348, 2.741296, 20.178045], [2.742455, 0.0009, 1.994829], [2.741498, -6e-06, 10.083991], [2.740885, -0.000292, 18.123925], [0.000984, 2.742184, 1.994881], [2e-06, 2.741494, 10.083991], [-0.000675, 2.741626, 18.122284], [2.741509, -0.000349, 6.051615], [2.741502, 6e-06, 14.117588], [5.482988, 2.741152, 6.051503], [5.482998, 2.741506, 14.117588], [5.482519, 2.741776, 22.276927], [1.391632, 1.34974, 24.189805], [1.252713, 1.488403, 32.012613], [1.250571, 1.486549, 39.872164], [4.092129, 1.351002, 24.194793], [3.994213, 1.252322, 32.014299], [3.995471, 1.249244, 39.873601], [4.069749, 1.349089, -0.067316], [1.390522, 4.132399, 24.193168], [1.488787, 4.229903, 32.012613], [1.487499, 4.23164, 39.872842], [4.090853, 4.133497, 24.188449], [4.230287, 3.993822, 32.014299], [4.232946, 3.994522, 39.874377], [4.133264, 4.068845, -0.066431], [7.9e-05, -0.001082, 26.127786], [0.001155, -0.000465, 33.979191], [0.001345, 0.001203, 41.838569], [2.740972, 2.74281, 26.127804], [2.740345, 2.741035, 33.979191], [2.739907, 2.740212, 41.831741], [1.478739, 1.262713, 28.091673], [1.488787, 1.252167, 35.94577], [1.47515, 1.26201, 43.800768], [4.22122, 1.479766, 28.086016], [4.230287, 1.488247, 35.944083], [4.221108, 1.473018, 43.798477], [1.261788, 4.003383, 28.088126], [1.252713, 3.993667, 35.94577], [1.264284, 4.008249, 43.798811], [4.004108, 4.220366, 28.091898], [3.994213, 4.229747, 35.944083], [4.01039, 4.21887, 43.796654], [5.48267, 0.000798, 22.144401], [5.481808, 0.000124, 30.050587], [5.481845, -0.00062, 37.910661], [5.482854, -0.002879, 45.768437], [2.742213, 2.740916, 30.050463], [2.742655, 2.74088, 37.910661], [2.743924, 2.741037, 45.755416], [-4.4e-05, 0.000233, 24.186354], [0.0, -0.000388, 32.013456], [8.7e-05, -0.001264, 39.861388], [2.741342, 2.741795, 24.186349], [2.7415, 2.741112, 32.013456], [2.74139, 2.739859, 39.890972], [2.741581, 2.741529, 0.072621], [-0.000511, -0.000292, 28.093863], [0.0, -0.000543, 35.944926], [0.001354, -0.000235, 43.771096], [2.741196, 2.741289, 28.093872], [2.7415, 2.740957, 35.944926], [2.742611, 2.74118, 43.839051], [2.74139, 6.1e-05, 26.125969], [2.741384, -0.000465, 33.979191], [2.741895, -0.001282, 41.836141], [-0.000169, 2.741616, 26.100953], [0.000116, 2.741035, 33.979191], [0.000705, 2.740875, 41.836168], [2.741194, 0.000251, 22.331757], [2.741144, -0.000231, 30.051211], [2.741616, -0.00062, 37.910661], [2.74191, -0.001368, 45.744946], [5.482752, 2.741213, 30.047776], [5.482884, 2.74088, 37.910661], [5.483025, 2.741035, 45.744958]]}}, "run_times": ["r²SCAN relaxation of a strained layer in the DFT code, 4 runs (20 atoms): 44 to 83 s each on 16 vCPUs (Intel Xeon).", "r²SCAN bands and permittivity of a strained layer in the DFT code, 2 runs (20 atoms): 59 to 151 s each on 16 vCPUs (AMD EPYC, Intel Xeon).", "r²SCAN, HSE06, dielectric-dependent hybrid and spin–orbit levels of a strained layer in the DFT code, 2 runs (20 atoms): 193 to 217 s each on 16 vCPUs (Intel Xeon).", "r²SCAN relaxation of the superlattice (120 atoms): 343 s on 16 vCPUs (Intel Xeon)."]}